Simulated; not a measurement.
{"material": "amorphous SiO₂/largely crystalline HfO₂ with an oxide layer of 75% Ti and 25% Sr", "family": "dipole layers between amorphous silica and largely crystalline hafnia", "design": {"dopant": "Ti", "codopant": "Sr", "share": 25}, "added_cations_1e14_per_cm2": {"Sr": 1.81, "Ti": 5.44}, "method": "Learned potentials made this structure. NEP89 quenched the two films, and PET-MAD relaxed them, and then, with every mass set to 25 u, melted the middle of the stack at 5000 K, held it at 3200 K for 4.5 ps, cooled it to 1400 K in 9 ps and then to 100 K, and relaxed it. r²SCAN at 500 eV (PAW, Γ point, dipole correction) then relaxed it for up to 12 steps, towards 0.12 eV/Å. Atoms tagged 0 stayed where the potentials put them, and those tagged 2 moved as one body. The undoped stacks' and crystalline oxides' values were calculated beforehand in the DFT code, with the same PAW files. A threshold shift is the vacuum step of a blank, which is the same stack with a layer of HfO₂, less this stack's.", "check_against_measurements": "This method missed its check: for six elements, differences between mean shifts were 0.32 V off, where 0.25 was allowed and predicting no change gives 0.44. That supports a large change's direction, and not its size. The other quantities are unchecked. Measured with Sr alone, in other stacks: the most negative of five caps of unknown dose (Kirsch et al., Applied Physics Letters, 2008), whose shifts were 0.25 to 0.6 V in size (Sivasubramani et al., VLSI Symposium 2007). Measured with Ti alone, in other stacks: about +0.25 V for 1 nm of its oxide (Maeng et al., Applied Physics Letters 96, 082905, 2010).", "limits": "There is no silicon channel, gate metal or fixed charge, and the layer was put at the interface by hand. The potentials have no explicit long-range electrostatics. PET-MAD's energies favour large dipoles more than r²SCAN's do, so it probably exaggerates differences between layers. The slab's free faces can set its gap. The melt's height is fixed by an assumed volume for each oxide, which the added thickness mostly repeats.", "note": "This is one small glass. Its step scatters from glass to glass by 0.6 to 1.2 V, depending on the layer, so only the mean of many is a prediction. A state's shares are as the DFT code divides it among the atoms, and another division would give other shares.", "zero_of_the_shifts": "The blank only adds HfO₂ to HfO₂, which should shift nothing, yet its vacuum step lies 0.26 ± 0.05 V from that of the stack with no layer, for an unknown cause. So the zero of these shifts is unsure by about that much, and those from the blank were mostly more negative than the measured ones.", "threshold_shift_of_all_cells_V": {"mean": -0.443, "standard_error": 0.079, "cells": 128, "mean_from_the_stack_with_no_layer": -0.178}, "r2SCAN": {"vacuum_step_hafnia_less_silica_eV": -0.296, "slab_gap_eV": 2.319, "highest_filled_state_shares": {"Si": 0.0, "O": 0.95, "Hf": 0.05, "Ti": 0.0, "Sr": 0.0}, "lowest_empty_state_shares": {"Si": 0.0, "O": 0.24, "Hf": 0.02, "Ti": 0.73, "Sr": 0.0}, "threshold_shift_V": -1.726, "largest_force_left_eV_per_angstrom": 0.081, "dopants": {"Sr": {"effective_coordination_number": 6.21, "oxygen_bond_angstrom": 2.556, "share_of_its_oxygens_on_Si": 0.5, "share_of_its_oxygens_on_Hf": 0.5}, "Ti": {"effective_coordination_number": 4.02, "oxygen_bond_angstrom": 1.845, "share_of_its_oxygens_on_Si": 0.36, "share_of_its_oxygens_on_Hf": 0.59}}, "Si_O_Si_bridges": 42, "oxygens_on_one_Si": 12, "O_O_bonds": 0}, "structure_from_the_learned_potentials": {"cell_angstrom": [10.5, 10.5, 29.0], "elements": "Si O Si O Si O Si Si O O O Si O Si O O O Si O O O O Si O Si O O O O Si O O O O O O Si Si Si Si Si O O O O O Si O O O O O O O O O Si O O O Si Si O O O Si O Si O O Si Si O O Hf Hf O O Hf O Hf O O O O Hf Hf O Hf O Hf O O Hf O O O O O Hf O Hf O O O O Hf O O O O Hf O O Hf O O Hf Hf O O Hf O Hf Hf O Hf O O O Hf O O O Hf O O O O O O Hf Hf O O Ti Ti Ti O O O O O Ti O O Sr O Ti O O Sr O Ti O O", "tags": "0101000011111101111111011001100100101110100001111000001000010100110100101212211221211221122211122111212111112212111122111222121212212212221212221111111111111111111111", "positions_angstrom": [[3.743, 9.258, 7.302], [6.26, 4.689, 9.598], [0.996, 9.025, 6.46], [4.684, 3.195, 11.082], [5.669, 6.847, 7.468], [3.729, 0.395, 7.515], [1.188, 6.043, 6.141], [9.689, 3.949, 5.909], [6.686, 10.001, 12.024], [6.536, 3.034, 15.036], [9.336, 4.298, 12.229], [8.711, 1.258, 9.359], [1.646, 7.066, 9.894], [2.06, 5.513, 10.167], [6.398, 7.084, 8.893], [5.453, 7.451, 13.348], [4.857, 1.81, 13.298], [8.564, 5.74, 12.51], [0.614, 4.731, 9.866], [8.766, 0.008, 10.422], [4.395, 9.844, 14.058], [3.277, 0.963, 11.246], [3.985, 4.706, 6.262], [8.661, 1.449, 12.544], [4.966, 0.796, 14.593], [5.349, 4.508, 5.336], [6.988, 3.467, 7.17], [8.73, 2.63, 10.273], [1.807, 10.297, 13.115], [10.188, 5.199, 8.575], [9.614, 4.097, 7.537], [3.706, 8.957, 11.634], [8.946, 6.193, 8.86], [3.477, 3.138, 6.501], [2.654, 3.104, 12.697], [4.702, 2.614, 8.582], [3.855, 2.214, 12.054], [9.521, 8.224, 14.036], [4.773, 3.887, 9.619], [4.295, 1.884, 7.198], [8.429, 2.952, 11.851], [2.595, 9.152, 6.152], [4.532, 5.652, 7.512], [8.241, 4.316, 5.204], [0.747, 9.041, 8.071], [3.352, 4.745, 9.484], [2.839, 4.702, 13.015], [7.783, 6.225, 11.159], [2.546, 5.566, 11.701], [8.18, 1.117, 6.166], [0.695, 7.567, 5.794], [9.844, 1.242, 8.175], [0.072, 10.287, 5.972], [0.232, 5.026, 5.323], [1.483, 9.634, 10.502], [2.716, 5.594, 5.737], [6.854, 4.629, 6.019], [5.634, 1.477, 6.385], [7.288, 1.22, 8.577], [9.044, 9.457, 13.015], [9.772, 1.103, 6.524], [8.239, 10.433, 11.97], [5.046, 8.304, 6.965], [3.22, 8.6, 8.695], [6.961, 3.439, 12.291], [7.37, 5.967, 9.598], [6.85, 6.189, 6.528], [1.726, 8.567, 9.31], [0.929, 5.877, 7.752], [10.278, 2.436, 5.725], [2.486, 10.089, 11.707], [7.044, 1.832, 7.08], [6.408, 0.377, 15.117], [3.0, 3.049, 21.783], [8.002, 2.833, 19.702], [1.751, 6.54, 23.37], [5.854, 4.795, 23.793], [9.695, 6.58, 18.337], [3.135, 10.136, 19.548], [0.604, 4.791, 23.796], [1.752, 3.043, 23.37], [3.968, 1.374, 20.143], [8.249, 3.042, 21.784], [9.401, 2.978, 14.708], [6.823, 1.291, 19.764], [9.663, 8.291, 22.265], [7.001, 3.043, 23.37], [5.931, 8.023, 16.146], [3.054, 3.142, 19.64], [0.607, 8.291, 23.79], [4.414, 8.295, 22.265], [5.528, 10.044, 21.98], [4.27, 8.547, 20.089], [2.765, 5.95, 17.518], [4.63, 6.371, 18.171], [0.606, 1.293, 23.792], [8.248, 6.546, 21.783], [9.303, 1.247, 20.116], [8.697, 0.882, 16.14], [5.34, 8.302, 18.37], [3.047, 4.796, 23.742], [8.142, 6.6, 19.714], [0.277, 6.539, 21.98], [4.523, 4.381, 19.942], [1.706, 7.564, 17.749], [3.344, 6.806, 15.701], [7.941, 10.164, 19.657], [9.468, 8.293, 20.202], [0.279, 3.043, 21.979], [2.998, 10.042, 21.782], [6.963, 4.86, 19.894], [9.664, 4.791, 22.266], [1.756, 4.697, 19.192], [1.24, 9.87, 19.286], [7.566, 9.74, 16.301], [2.324, 1.802, 18.166], [8.298, 1.296, 23.741], [1.75, 10.041, 23.367], [0.313, 4.292, 15.091], [6.569, 9.942, 17.951], [6.931, 8.217, 19.745], [9.664, 1.294, 22.266], [5.856, 1.293, 23.795], [7.0, 6.544, 23.368], [10.407, 4.726, 18.413], [3.048, 8.293, 23.74], [0.101, 8.487, 18.562], [3.048, 1.295, 23.735], [9.036, 9.462, 17.854], [8.295, 4.794, 23.738], [4.414, 4.794, 22.266], [9.446, 4.739, 20.166], [8.299, 8.294, 23.742], [8.248, 10.045, 21.784], [8.136, 2.753, 16.253], [5.527, 3.044, 21.981], [2.998, 6.544, 21.783], [5.856, 8.296, 23.792], [3.728, 3.92, 17.448], [0.275, 10.042, 21.98], [7.535, 5.536, 13.749], [4.416, 1.293, 22.264], [7.002, 10.044, 23.371], [5.527, 6.545, 21.978], [8.327, 7.965, 15.204], [2.886, 2.481, 16.628], [7.646, 6.283, 16.049], [5.187, 9.042, 12.612], [9.292, 3.104, 17.991], [8.97, 5.06, 16.102], [6.712, 3.351, 17.836], [1.445, 2.654, 15.507], [1.648, 5.141, 13.987], [5.771, 4.772, 18.531], [9.603, 6.863, 13.109], [4.356, 4.888, 13.637], [2.508, 9.132, 15.62], [0.232, 8.769, 14.889], [5.009, 6.857, 15.042], [1.104, 4.992, 16.748], [3.854, 9.519, 17.766], [0.017, 0.847, 14.285], [6.023, 5.441, 15.61], [6.155, 4.175, 13.794], [7.157, 6.293, 17.819], [3.922, 1.26, 15.742]]}, "structure_after_r2SCAN": {"cell_angstrom": [10.5, 10.5, 29.0], "elements": "Si O Si O Si O Si Si O O O Si O Si O O O Si O O O O Si O Si O O O O Si O O O O O O Si Si Si Si Si O O O O O Si O O O O O O O O O Si O O O Si Si O O O Si O Si O O Si Si O O Hf Hf O O Hf O Hf O O O O Hf Hf O Hf O Hf O O Hf O O O O O Hf O Hf O O O O Hf O O O O Hf O O Hf O O Hf Hf O O Hf O Hf Hf O Hf O O O Hf O O O Hf O O O O O O Hf Hf O O Ti Ti Ti O O O O O Ti O O Sr O Ti O O Sr O Ti O O", "tags": "0101000011111101111111011001100100101110100001111000001000010100110100101212211221211221122211122111212111112212111122111222121212212212221212221111111111111111111111", "positions_angstrom": [[3.743, 9.258, 7.302], [6.251, 4.683, 9.585], [0.996, 9.025, 6.46], [4.65, 3.182, 11.071], [5.669, 6.847, 7.468], [3.729, 0.395, 7.515], [1.188, 6.043, 6.141], [9.689, 3.949, 5.909], [6.632, 9.961, 11.972], [6.464, 2.987, 15.006], [9.304, 4.257, 12.228], [8.708, 1.238, 9.36], [1.646, 7.06, 9.889], [2.055, 5.506, 10.159], [6.398, 7.084, 8.893], [5.388, 7.386, 13.279], [4.801, 1.751, 13.245], [8.53, 5.696, 12.504], [0.609, 4.725, 9.86], [8.745, -0.027, 10.401], [4.316, 9.78, 13.996], [3.232, 0.941, 11.193], [3.985, 4.706, 6.262], [8.597, 1.402, 12.529], [4.909, 0.729, 14.529], [5.349, 4.508, 5.336], [6.988, 3.467, 7.17], [8.732, 2.602, 10.277], [1.76, 10.302, 13.089], [10.188, 5.199, 8.575], [9.614, 4.097, 7.537], [3.642, 8.927, 11.59], [8.946, 6.193, 8.86], [3.477, 3.138, 6.501], [2.596, 3.065, 12.648], [4.702, 2.614, 8.582], [3.807, 2.185, 12.014], [9.455, 8.188, 14.016], [4.762, 3.886, 9.619], [4.295, 1.884, 7.198], [8.391, 2.913, 11.85], [2.595, 9.152, 6.152], [4.532, 5.652, 7.512], [8.241, 4.316, 5.204], [0.747, 9.041, 8.071], [3.343, 4.742, 9.463], [2.789, 4.655, 12.993], [7.774, 6.205, 11.149], [2.548, 5.55, 11.687], [8.18, 1.117, 6.166], [0.695, 7.567, 5.794], [9.844, 1.242, 8.175], [0.072, 10.287, 5.972], [0.232, 5.026, 5.323], [1.433, 9.628, 10.485], [2.716, 5.594, 5.737], [6.854, 4.629, 6.019], [5.634, 1.477, 6.385], [7.288, 1.22, 8.577], [8.985, 9.406, 12.978], [9.772, 1.103, 6.524], [8.184, 10.391, 11.94], [5.046, 8.304, 6.965], [3.22, 8.6, 8.695], [6.922, 3.401, 12.271], [7.366, 5.958, 9.592], [6.85, 6.189, 6.528], [1.721, 8.561, 9.311], [0.929, 5.877, 7.752], [10.278, 2.436, 5.725], [2.444, 10.076, 11.685], [7.044, 1.832, 7.08], [6.36, 0.288, 15.004], [2.905, 3.03, 21.745], [7.931, 2.814, 19.665], [1.656, 6.522, 23.332], [5.76, 4.776, 23.756], [9.617, 6.55, 18.296], [3.047, 10.119, 19.509], [0.51, 4.772, 23.758], [1.657, 3.024, 23.332], [3.898, 1.344, 20.111], [8.155, 3.023, 21.746], [9.337, 2.939, 14.684], [6.754, 1.273, 19.699], [9.568, 8.272, 22.228], [6.906, 3.024, 23.332], [5.844, 7.992, 16.093], [2.973, 3.094, 19.616], [0.512, 8.272, 23.752], [4.319, 8.276, 22.227], [5.434, 10.026, 21.942], [4.192, 8.533, 20.05], [2.688, 5.915, 17.454], [4.539, 6.348, 18.144], [0.512, 1.274, 23.755], [8.153, 6.527, 21.745], [9.229, 1.232, 20.064], [8.591, 0.864, 16.12], [5.257, 8.282, 18.349], [2.953, 4.778, 23.704], [8.065, 6.591, 19.682], [0.182, 6.52, 21.942], [4.434, 4.334, 19.888], [1.643, 7.529, 17.704], [3.272, 6.765, 15.65], [7.87, 10.145, 19.618], [9.395, 8.28, 20.153], [0.184, 3.024, 21.941], [2.903, 10.023, 21.744], [6.869, 4.86, 19.873], [9.569, 4.772, 22.229], [1.682, 4.639, 19.133], [1.159, 9.833, 19.234], [7.494, 9.701, 16.266], [2.29, 1.747, 18.133], [8.204, 1.278, 23.703], [1.655, 10.022, 23.329], [0.258, 4.249, 15.06], [6.491, 9.912, 17.897], [6.856, 8.203, 19.712], [9.569, 1.275, 22.228], [5.761, 1.274, 23.757], [6.905, 6.525, 23.331], [10.331, 4.698, 18.386], [2.954, 8.274, 23.702], [0.022, 8.456, 18.508], [2.953, 1.276, 23.697], [8.965, 9.43, 17.795], [8.2, 4.775, 23.7], [4.319, 4.776, 22.228], [9.355, 4.715, 20.122], [8.204, 8.275, 23.704], [8.153, 10.026, 21.746], [8.065, 2.734, 16.228], [5.433, 3.025, 21.943], [2.904, 6.525, 21.745], [5.762, 8.277, 23.754], [3.647, 3.892, 17.353], [0.18, 10.023, 21.942], [7.476, 5.497, 13.717], [4.321, 1.274, 22.226], [6.907, 10.025, 23.333], [5.433, 6.526, 21.94], [8.255, 7.921, 15.163], [2.848, 2.426, 16.59], [7.578, 6.243, 16.024], [5.134, 8.985, 12.562], [9.227, 3.078, 17.953], [8.883, 5.01, 16.067], [6.644, 3.352, 17.807], [1.389, 2.628, 15.494], [1.582, 5.092, 13.943], [5.69, 4.76, 18.509], [9.569, 6.816, 13.111], [4.291, 4.833, 13.631], [2.448, 9.102, 15.613], [0.16, 8.757, 14.867], [4.941, 6.832, 14.994], [0.989, 5.021, 16.7], [3.777, 9.488, 17.73], [-0.058, 0.805, 14.268], [5.953, 5.416, 15.574], [6.099, 4.142, 13.772], [7.077, 6.296, 17.783], [3.882, 1.198, 15.688]]}, "run_times": ["melt and quench of 2 cells with the learned potential PET-MAD, 64 runs (166 atoms): 2,059 to 6,243 s each on 4 vCPUs (AMD EPYC, Intel Xeon).", "r²SCAN relaxation, 128 runs (166 atoms): 95 to 902 s each on 16 vCPUs (AMD EPYC, Intel Xeon).", "HSE06 single point, 4 runs (166 atoms): 474 to 616 s each on 16 vCPUs (AMD EPYC)."]}